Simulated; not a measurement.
{"formula": "Y3ScRh8", "space_group": "R3m", "property": "orbital make-up of the electronic states", "method": {"name": "r²SCAN, with Löwdin's projections of the states", "program": "our DFT code", "known_error": "In our tests on 61 crystals, our DFT code and VASP agreed within 0.05 eV on a centre and 1 point on a share nine times in ten, but another choice of orbitals often changes a share by 10 to 60% of itself, and typically moves a centre by 0.1 eV, or by 0.3 for an early metal's d and 0.7 for a metal's p."}, "notes": ["Our DFT code projects the states on free atoms' orbitals, made orthogonal by Löwdin's method, and our own script averages over energy, so counts and shares are approximate.", "A shell's centre is the mean energy of the middle 80% of its filled states, over all its element's atoms, and its marks are the means around their 10% and 90% points. Its count includes its share of the bonds, so a formally empty shell has one too.", "Energies are from the Fermi level, and states are counted down to −12 eV, or −17 for Y 4d and Sc 3d. A shell may have gaps between its marks, so its centre is a mean and needn't be a level. Weight in a distant band can pull a mark far out, and the centre too.", "Densities of states are of both spins, and are converged to about 5%, except beside narrow peaks and in dips. Those at the Fermi level are averaged over about 0.1 eV, so beside a steep edge they take in its tail.", "The rest of the states lies in shells that aren't named, such as most elements' outer s, or in no orbital, as between the atoms. Most metals' empty p shells aren't projected on, so their neighbours' counts and shares take in part of that weight.", "The d shells of Y and Sc are wide enough to take in part of the neighbours' states, so their weight in the filled states and at the Fermi level can be too high."], "values": {"filled_shells": {"Y 4d": {"electrons_per_atom": 2.0, "centre_eV": -2.61, "lower_mark_eV": -4.5, "upper_mark_eV": -0.7}, "Sc 3d": {"electrons_per_atom": 1.7, "centre_eV": -2.27, "lower_mark_eV": -4.2, "upper_mark_eV": -0.5}, "Rh 4d": {"electrons_per_atom": 8.3, "centre_eV": -2.65, "lower_mark_eV": -4.5, "upper_mark_eV": -0.7}}, "states_at_the_fermi_level_per_eV_per_atom": 0.5, "mean_states_per_eV_per_atom_in_ranges_from_the_fermi_level": {"−1.5 to 0 eV": 1.18, "−0.3 to 0 eV": 0.62, "0 to 0.3 eV": 0.52, "0 to 1.5 eV": 0.69}, "shares_at_the_fermi_level_percent": {"Rh 4d": 67, "Y 4d": 17, "Sc 3d": 6, "the rest": 9}, "states_at_the_fermi_level_per_eV_per_atom_of_its_element": {"Y 4d": 0.34, "Sc 3d": 0.39, "Rh 4d": 0.51}}, "structure": {"cell": {"a": 5.267, "c": 25.818}, "sites": [["Y", "3a", 0, 0, 0], ["Y", "3a", 0, 0, 0.126], ["Y", "3a", 0, 0, 0.5036], ["Sc", "3a", 0, 0, 0.6277], ["Rh", "3a", 0, 0, 0.3139], ["Rh", "3a", 0, 0, 0.814], ["Rh", "9b", 0.1672, 0.8328, 0.3963], ["Rh", "9b", 0.1666, 0.8334, 0.8984]], "relaxed_in": "r²SCAN", "starting_structure": "a calculated one from the Alexandria database"}, "ground_state": {"method": "r²SCAN", "program": "our DFT code", "energy_above_hull_meV_per_atom": 19, "magnetic_order": "none"}, "notes_on_the_results": {"notes": ["Within 1.5 eV of the Fermi level the density of states, per eV and atom and averaged over about 0.1 eV, is highest (2.00) at −1.05 eV. Within 1.5 eV of the Fermi level it is lowest (0.50) at +0.05 eV."]}, "run_times": {"this_property": ["Our DFT code, r²SCAN single point with density of states (12 atoms, 8×8×8 k-mesh, 15×15×15 k-mesh for the density of states): 1.9 min on 16 vCPUs (Intel Xeon)."]}}